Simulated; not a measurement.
{"formula": "SrGe2P2", "space_group": "P4_2mc", "property": "point defect", "of": {"defect": "Ge vacancy", "site": ["Ge", "4e", 0.3301, 0.5, 0.3674]}, "method": {"name": "HSE06 supercell at one k-point, with the atoms held where r²SCAN left them after a search in PBEsol, and corrected for its size", "program": "VASP 6.6.1, with our DFT code for the band gap and the permittivities, and pydefect 0.10.1 for the correction"}, "caution": "Some of these results are doubtful; see the notes after them.", "values": {"host_band_gap_eV": 1.12, "stable_charges": [2, 1, 0], "transition_levels": [{"charges": "+2/+1", "above_valence_band_eV": 0.06, "below_conduction_band_eV": 1.06}, {"charges": "+1/0", "above_valence_band_eV": 0.18, "below_conduction_band_eV": 0.95}]}, "structure": {"cell": {"a": 7.532, "c": 8.321}, "sites": [["Sr", "2a", 0, 0, 0], ["Sr", "2c", 0, 0.5, 0.0297], ["Ge", "4e", 0.1655, 0.5, 0.6195], ["Ge", "4e", 0.3301, 0.5, 0.3674], ["P", "8f", 0.2302, 0.2433, 0.7603]], "relaxed_in": "r²SCAN", "starting_structure": "a guess, made by putting other elements into another crystal's structure, and relaxing or resizing it with learned potentials"}, "ground_state": {"method": "r²SCAN", "program": "our DFT code", "energy_above_hull_meV_per_atom": 21, "magnetic_order": "none"}, "notes_on_the_results": {"notes": ["Charges from +2 to −4 were calculated, in a supercell of 60 atoms whose images lie 10.7 Å apart. There, at one mean-value k-point, away from Γ, VASP relaxed 47 defect structures with PBEsol, and then, with r²SCAN, the best at each charge that the defect held. A relaxation stops, often at its first step in the second functional, once it is predicted to gain under 4 meV more in the first or 8 meV in the second, and that gain is counted. One that runs out of steps may have up to 50 meV left. The size correction (after Kumagai and Oba) uses a static permittivity of 17 to 21 by axis. Of two sites it is on the one that is lowest at a charge of −2, by 0.05 eV in PBEsol. Its other charges were started only there, and on another site its levels may differ.", "VASP then ran HSE06 on seven of the defect's structures and on the perfect cell, with the atoms held. Those are the states that were stable in r²SCAN or might become so, and the hybrid hasn't tested any other charge. The valence-band top is the perfect cell's highest level, moved by r²SCAN's step from its k-point to the true top, and the gap of 1.1 eV is HSE06's by our DFT code.", "As the Fermi level rises through the gap, the defect's charge goes from +2 to +1, then 0. (+2/+1) lies 0.06 eV above the valence-band top and 1.06 eV below the conduction-band bottom. (+1/0) lies 0.18 eV above the valence-band top and 0.95 eV below the conduction-band bottom. No negative state was found to be stable in the gap (though the crossing (0/−4) lies only 0.03 eV inside the conduction band).", "Counting from the valence-band top, the study from r²SCAN's energies, in the same gap, has (+2/+1) at 0.03 eV; (+1/0) at 0.18 eV; (0/−4) unsettled at 1.09 eV.", "At a charge of 0, one Ge atom nearby moves 2.3 Å, into the empty site (so that the vacancy is then on that atom's site), and then has 3 P at 2.32 to 2.40 Å and 1 Ge at 2.60 Å, and 7 atoms have between them formed 1 P–P bond of 2.17 Å, 3 Ge–P bonds of 2.32 to 2.39 Å and 1 Ge–Ge bond of 2.60 Å. At a charge of +1, with one unpaired electron and 36% of the atoms' spin on one Ge, one Ge atom nearby moves 2.3 Å, into the empty site (so that the vacancy is then on that atom's site), and then has 3 P at 2.32 to 2.40 Å and 1 Ge at 2.58 Å, and 7 atoms have between them formed 1 P–P bond of 2.16 Å, 3 Ge–P bonds of 2.32 to 2.43 Å and 1 Ge–Ge bond of 2.58 Å. At a charge of +2, one Ge atom nearby moves 2.3 Å, into the empty site (so that the vacancy is then on that atom's site), and then has 3 P at 2.32 to 2.41 Å and 1 Ge at 2.55 Å, and 7 atoms have between them formed 1 P–P bond of 2.15 Å, 3 Ge–P bonds of 2.32 to 2.51 Å and 1 Ge–Ge bond of 2.55 Å.", "At the higher charges, the vacancy's holes can bond the anions around it in many ways. So further starting structures brought those anions together, or moved one towards the empty site. The most promising new structures, if any, were also relaxed in r²SCAN, and count where it finds them clearly lower. A still lower one isn't ruled out. That near the valence-band top, and at so high a charge, (+2/+1) may not lie in the gap at all, given the error of the correction for the cell's size.", "At a charge of 0, +1 and +2 the vacancy has moved from the site that is named to a neighbouring one, which may be of another kind. Only the nearest neighbours are listed, so longer bonds may be left out.", "The charge +1 is stable by only 0.06 eV, which is within this method's error, so it may not be stable at all.", "The remaining notes are on the crystal's structure and ground state.", "At its size, the gap in r²SCAN is typically 20 to 40% too narrow, by our tests, and can be under half the real one."], "on_the_method": {"known_error": "This sort of defect wasn't checked systematically, but donors' levels deeper than 0.1 eV were 0.3 eV from measured ones on average, and anion vacancies' 0.5 eV."}}, "run_times": {"this_property": ["Our DFT code, r²SCAN single point (20 atoms, 3×3×3 k-mesh): 15 s on 4 vCPUs (AMD EPYC).", "Our DFT code, HSE06 single point with band energies (20 atoms, 32 k-points, bands at 2 k-points): 2.7 min on 16 vCPUs (AMD EPYC).", "Our DFT code, r²SCAN single point with band energies (20 atoms, 54 k-points, bands at 4 k-points): 21 s on 4 vCPUs (AMD EPYC).", "Our DFT code, r²SCAN DFPT Γ-point phonons, permittivity and Born charges with their ground state (20 atoms, 48 k-points, 6×6×6 k-mesh for the density and further k-points of its own for the field's response): 3.0 min on 16 vCPUs (Intel Xeon).", "pydefect, finite-size charge corrections, 60 runs: 2 to 4 s each on 4 vCPUs, summing to 2.6 min.", "Its runs, timed or not, include those on the perfect crystal, and the semilocal search for the defect's structures."]}}